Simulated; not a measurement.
{"formula": "Ba3Ga2Ge2", "space_group": "C2/m", "property": "orbital make-up of the electronic states", "method": {"name": "r²SCAN, with Löwdin's projections of the states", "program": "our DFT code", "known_error": "In our tests on 61 crystals, our DFT code and VASP agreed within 0.05 eV on a centre and 1 point on a share nine times in ten, but another choice of orbitals often changes a share by 10 to 60% of itself, and typically moves a centre by 0.1 eV, or by 0.3 for an early metal's d and 0.7 for a metal's p."}, "notes": ["Our DFT code projects the states on free atoms' orbitals, made orthogonal by Löwdin's method, and our own script averages over energy, so counts and shares are approximate.", "A shell's centre is the mean energy of the middle 80% of its filled states, over all its element's atoms, and its marks are the means around their 10% and 90% points. Its count includes its share of the bonds, so a formally empty shell has one too.", "Energies are from the Fermi level, and states are counted down to −17 eV. A shell may have gaps between its marks, so its centre is a mean and needn't be a level. Weight in a distant band can pull a mark far out, and the centre too.", "Densities of states are of both spins, and are converged to about 5%, except beside narrow peaks and in dips. Those at the Fermi level are averaged over about 0.1 eV, so beside a steep edge they take in its tail.", "The rest of the states lies in shells that aren't named, such as most elements' outer s, or in no orbital, as between the atoms. Most metals' empty p shells aren't projected on, so their neighbours' counts and shares take in part of that weight.", "The empty d shell of Ba is projected on for the shares, and not for the counts.", "The d shell of Ba is wide enough to take in part of the neighbours' states, so its weight at the Fermi level can be too high.", "These states are calculated without spin–orbit coupling, which would split Ba 5p."], "caution": "The crystal's structure or ground state is in some doubt; see the notes after the results.", "structure": {"cell": {"a": 12.422, "b": 4.785, "c": 8.187, "beta": 115.17}, "sites": [["Ba", "2a", 0, 0, 0], ["Ba", "4i", 0.177, 0, 0.6129], ["Ga", "4i", 0.2972, 0, 0.0738], ["Ge", "4i", 0.4965, 0, 0.6621]], "relaxed_in": "r²SCAN", "starting_structure": "a calculated one from the Alexandria database"}, "values": {"filled_shells": {"Ba 5p": {"electrons_per_atom": 6.0, "centre_eV": -13.88, "lower_mark_eV": -14.2, "upper_mark_eV": -13.4}, "Ga 4s": {"electrons_per_atom": 1.3, "centre_eV": -6.13, "lower_mark_eV": -8.6, "upper_mark_eV": -3.1}, "Ga 4p": {"electrons_per_atom": 2.5, "centre_eV": -2.29, "lower_mark_eV": -8.4, "upper_mark_eV": -0.4}, "Ge 4s": {"electrons_per_atom": 1.6, "centre_eV": -7.89, "lower_mark_eV": -9.4, "upper_mark_eV": -4.6}, "Ge 4p": {"electrons_per_atom": 3.6, "centre_eV": -1.73, "lower_mark_eV": -5.8, "upper_mark_eV": -0.5}}, "states_at_the_fermi_level_per_eV_per_atom": 0.52, "mean_states_per_eV_per_atom_in_ranges_from_the_fermi_level": {"−1.5 to 0 eV": 0.66, "−0.3 to 0 eV": 0.42, "0 to 0.3 eV": 0.57, "0 to 1.5 eV": 0.53}, "shares_at_the_fermi_level_percent": {"Ba 5d": 42, "Ga 4p": 26, "Ge 4p": 22, "Ga 4s": 4, "Ge 4s": 1, "the rest": 5}, "states_at_the_fermi_level_per_eV_per_atom_of_its_element": {"Ba 5d": 0.51, "Ga 4s": 0.069, "Ga 4p": 0.47, "Ge 4s": 0.021, "Ge 4p": 0.39}}, "ground_state": {"method": "r²SCAN", "program": "our DFT code", "energy_above_hull_meV_per_atom": 84, "magnetic_order": "none"}, "notes_on_the_results": {"notes": ["Within 1.5 eV of the Fermi level the density of states, per eV and atom and averaged over about 0.1 eV, is highest (0.92) at −1.10 eV. It stays above half of that from −2.43 to −0.28 eV, which reaches beyond those 1.5 eV. Within 1.5 eV of the Fermi level it is lowest (0.34) at +0.65 eV.", "The remaining notes are on the crystal's structure and ground state.", "The crystal lies 84 meV per atom above another structure of this formula, one built by analogy with a form of Ba₃Al₂Ge₂, in space group Immm."]}, "run_times": {"this_property": ["Our DFT code, r²SCAN single point with density of states, 2 runs (7 atoms, 320 k-points, 2,025-point k-mesh for the density of states): 90 s each on 16 vCPUs (Intel Xeon).", "Of these, the runs added for the analysis of the shells (methods run: r²SCAN) used 24 vCPU-minutes.", "Of these, the runs added for the analysis of the Fermi level (methods run: r²SCAN) used 24 vCPU-minutes.", "A calculation may also rest on runs that weren't added for it."]}}